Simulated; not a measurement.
{"formula": "Y2AuSi", "space_group": "P2_1/m", "property": "relaxed structure and formation energy", "method": {"name": "r²SCAN", "program": "our DFT code", "known_error": "On alloys and other crystals with few anions or none in our tests, it missed measured formation enthalpies by 0.05 eV per atom and volumes by 1.5% on average. Its competing phases and elements may have used any of our builds. Put on one zero, their energies agreed within 0.13 meV per atom in nine of ten, but about one magnetic run in fifty ended in another state."}, "notes": ["A learned potential took the relaxation's first steps, and DFT finished it. No distortion of lower symmetry was looked for, except any that an order of spins or orbitals brings, so the crystal may be unstable against one.", "The values with spin–orbit coupling rest on a further run, with no atom moved. All the others leave it out. In our tests on six compounds, our DFT code and VASP differed by 0.01 eV per atom on average in the coupling's effect on the formation energy.", "The hull is built from a list of measured and predicted phases of these elements, in the same method. Most of those were relaxed by a learned potential and then loosely by DFT, which in a few left the potential's cell as it was.", "In our tests the cohesive energies of 22 transition metals missed by 0.4 eV per atom on average, and a compound carries its elements' errors in proportion.", "The states at the Fermi level are averaged over about 0.1 eV.", "A label such as Y1 counts that element's sites, in the structure's order.", "The formation energy is relative to hcp Y (ferromagnetic in r²SCAN, unlike the real metal; the moments lower that metal by about 40 meV per Y atom), fcc Au and diamond Si.", "Our list of phases has no other structure of this formula, so none was compared."], "structure": {"cell": {"a": 5.807, "b": 4.232, "c": 8.125, "beta": 110.52}, "sites": [["Y", "2e", 0.217, 0.25, 0.4272], ["Y", "2e", 0.2206, 0.25, 0.9307], ["Au", "2e", 0.6602, 0.25, 0.7898], ["Si", "2e", 0.6588, 0.25, 0.2898]], "relaxed_in": "r²SCAN", "before_relaxation": {"source": "a calculated one from the Alexandria database", "space_group": "P2_1/m", "cell": {"a": 5.85, "b": 4.263, "c": 8.072, "beta": 110.6}, "sites": [["Y", "2e", 0.2139, 0.25, 0.4281], ["Y", "2e", 0.2195, 0.25, 0.9295], ["Au", "2e", 0.6599, 0.25, 0.7893], ["Si", "2e", 0.6618, 0.25, 0.2901]]}}, "values": {"formation_energy_eV_per_atom": -0.886, "energy_above_hull_meV_per_atom": 43, "cohesive_energy_eV_per_atom": 4.97, "band_gap_eV": 0.0, "states_at_fermi_level_per_eV_per_atom": 0.75, "unenhanced_sommerfeld_coefficient_mJ_per_K2_per_mol_of_atoms": 1.77, "density_g_per_cm3": 7.15, "volume_Å3_per_atom": 23.38, "magnetic_order": "none", "formation_energy_with_spin_orbit_eV_per_atom": -0.909, "band_gap_with_spin_orbit_eV": 0.0, "states_at_fermi_level_with_spin_orbit_per_eV_per_atom": 0.72, "dimensions_of_bonding": 3, "is_polar": false, "nearest_neighbours_Å": {"Au–Si": 2.74, "Y–Au": 3.0}, "neighbours": {"Y1": "3 Au (2 at 3.00 and 1 at 3.16 Å), 4 Si (2 at 3.02, 1 at 3.04 and 1 at 3.14 Å) and 6 Y (2 at 3.74, 2 at 3.77 and 2 at 3.78 Å)", "Y2": "4 Au (2 at 3.00, 1 at 3.05 and 1 at 3.14 Å), 3 Si (2 at 3.01 and 1 at 3.13 Å) and 6 Y (2 at 3.70, 2 at 3.77 and 2 at 3.79 Å)", "Au": "2 Si at 2.74 Å and 7 Y at 3.00 to 3.16 Å", "Si": "2 Au at 2.74 Å and 7 Y at 3.01 to 3.14 Å"}, "lowest_mixture_of_other_formulas": [{"formula": "YAu", "space_group": "Cmcm", "share_of_atoms": 0.5, "formation_energy_eV_per_atom": -0.957, "structure_is_from": "the Materials Project"}, {"formula": "YSi", "space_group": "Cmcm", "share_of_atoms": 0.5, "formation_energy_eV_per_atom": -0.9, "structure_is_from": "the Materials Project"}], "energy_above_that_mixture_meV_per_atom": 43}, "notes_on_the_results": {"notes": ["No lower state came from starting with parallel or opposed spins. The first, coarse run had moments, which died in the relaxation."]}, "run_times": {"relaxation_and_ground_state": ["The learned potential PET-MAD, first guess at the structure, which DFT may not use (8 atoms): 13 s on 4 vCPUs (AMD EPYC).", "Our DFT code, r²SCAN single point, 9 runs (8 atoms): from 16 s (48 k-points, spin-polarised) to 67 s (180 k-points, spin-polarised, light settings) on 4 vCPUs (Intel Xeon), summing to 5.4 min.", "Our DFT code, r²SCAN single point, 3 runs: from 12 s (8 atoms, 490 k-points) to 36 s (16 atoms, 100 k-points, spin-polarised, light settings) on 16 vCPUs (Intel Xeon), summing to 69 s.", "Our DFT code, r²SCAN relaxation, 2 runs (8 atoms, 240 k-points, spin-polarised, 4 steps): 31 to 35 s each on 16 vCPUs (Intel Xeon).", "Our DFT code, r²SCAN single point with band energies (8 atoms, 240 k-points, bands at 327 k-points): 13 s on 16 vCPUs (Intel Xeon).", "Our DFT code, r²SCAN single point with density of states (8 atoms, 96 k-points, 768-point k-mesh for the density of states): 7 s on 16 vCPUs (Intel Xeon).", "Our DFT code, r²SCAN+SOC single point with density of states (8 atoms, 96 k-points, 768-point k-mesh for the density of states): 31 s on 16 vCPUs (Intel Xeon).", "Together these used 72 vCPU-minutes."]}}